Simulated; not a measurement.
{"title": "InCH₃(g) → InCH₃*, on H-covered AlN(0001)", "sort": "adsorption of a growth species", "process": "epitaxy on AlN from the vapour, or its doping, pretreatment or contamination", "equation": "InCH₃(g) → InCH₃*", "surface": "H-covered AlN(0001): the face that ends in Al. Three top atoms in four bear H. In the equation, * marks a group on the surface.", "molecules": ["monomethylindium"], "series": [{"series": "adsorption of a growth species, as the reaction changes (crystal: AlN; face: (0001); cover: H; with one top atom in four uncovered)", "what_changes": "the reaction", "here": "InCH₃(g) → InCH₃*"}, {"series": "adsorption of a growth species, as the crystal changes (reaction: InCH₃(g) → InCH₃*; face: (0001); cover: H; with one top atom in four uncovered)", "what_changes": "the crystal", "here": "AlN"}, {"series": "adsorption of a growth species, as the face changes (reaction: InCH₃(g) → InCH₃*; crystal: AlN; cover: H)", "what_changes": "the face", "here": "(0001), with one top atom in four uncovered"}], "method": {"slab": "The slab has 8 atomic layers, and was built at the bulk's r²SCAN+rVV10 lattice constants. Its lowest two layers are held, as is the underside's ending of H on three dangling bonds in four and BF₃ on the fourth. The top's reconstruction and cover were chosen, and weren't tested against others. For this record DFT relaxed all but the 45 held atoms of the slab's 126 (Al₄₈B₃N₄₈H₁₈F₉), in a periodic cell of 10.75 by 10.75 Å at 120° (1.00 nm²) that is 27.5 Å high.", "dft": "Plane-wave PAW DFT in our DFT code, with a cutoff of 570 eV (around which the plane waves fade out), a 2×2 mesh of k-points shifted from Γ by 0.5 and 0.5 of a step, Gaussian smearing of 0.02 eV and a dipole correction. Each gas is one molecule in a box, at the same cutoff. Structures were converged on r²SCAN+rVV10's own forces, to 0.03 eV/Å unless a doubt says otherwise, by our optimiser, in which a learned potential only chooses the next point. Each energy is then a single point with a search for lower electronic states, magnetic ones included. The values in HSE06-D3(BJ), rev-vdW-DF2, RPBE and ωB97M-V are such single points on r²SCAN+rVV10's structures, and not those methods' own minima or saddles. RPBE has no dispersion term, so can put a state that dispersion binds, as it does a large adsorbed molecule, far too high.", "search": "Where a state's sites or forms were searched, that was done with the potential PET-MAD (PET-MAD-S 1.6, learned from r²SCAN without spin), with D3(BJ) added. DFT relaxed the lowest few, and its lowest is given, passing over any that were seen to have split or swapped atoms. A lower form may exist."}, "known_errors": ["This sort of step hasn't been checked against measurements. Where 17 of our saddles' energies from the gas were set against experiments, mostly for small molecules on silicon and metals, r²SCAN+rVV10 was off by 0.38 eV on average (70% of their mean size), and too low in 16. On the same structures the error was 0.30 eV (55%) in rev-vdW-DF2, 0.28 eV (51%) in RPBE.", "On our structures, mostly of non-metals, VASP's single points repeated 133 of r²SCAN+rVV10's barriers to 0.008 eV on average (1% of their mean size), and 159 reaction energies to 0.012 eV (1%). A finer k-mesh moved such values by under 0.01 eV on average (under 1%), and by 0.17 eV at most.", "Energies are electronic ones, extrapolated to no smearing, with no zero-point, thermal or entropy terms and no spin–orbit coupling. They hold for this slab and coverage, and the slab's size wasn't varied for this case."], "values": [{"quantity": "adsorption energy", "definition": "The energy with the molecule in the lowest place that was found, less that of the surface and the molecule apart, so it's negative where it binds. No path from the gas was calculated. Forms in which it takes a covering atom from the surface, which can lie lower, were passed over.", "eV": {"r²SCAN+rVV10": -2.74, "HSE06-D3(BJ)": -2.86, "rev-vdW-DF2": -2.38, "RPBE": -1.86, "ωB97M-V": -2.62}, "agreement": "The slab's 4 methods with dispersion agree on the sign, and span 0.48 eV, or 18% of r²SCAN+rVV10's value. RPBE, without dispersion, has the same sign as r²SCAN+rVV10."}], "states": {"about": "All of these are r²SCAN+rVV10's, unless a key names another method. An atom's number is its place in the cell, and a bonded neighbour is any atom within about 1.3 times the sum of the covalent radii, which at a saddle can be a mere contact. A slab's gap and edges are those of the whole thin slab at its k-points, surface states and underside included, so they aren't the material's own. Those points omit Γ, so they can overstate even the slab's gap, and serve only to compare states. Where a molecule has no bound empty level, its LUMO is a state of its box. The dipole is the whole cell's, and is positive where its positive end is on top.", "each": [{"state": "the surface", "formula": "Al₄₈B₃N₄₈H₁₈F₉", "forms_relaxed_by_dft": 1, "gap_eV": {"r²SCAN+rVV10": 4.08, "HSE06-D3(BJ)": 4.86}, "band_edges_from_the_vacuum_eV": {"r²SCAN+rVV10": {"highest_filled": -8.15, "lowest_empty": -4.07}, "HSE06-D3(BJ)": {"highest_filled": -8.65, "lowest_empty": -3.79}}, "dipole_e_Å": -0.33}, {"state": "InCH₃ in the gas", "formula": "InCH₃", "bonded_neighbours_Å": {"In1": "C2 2.23", "C2": "H4 1.09, H5 1.09, H3 1.09, In1 2.23"}, "bader_charges_e": {"In1": 0.51, "C2": -0.44}, "homo_lumo_gap_eV": {"r²SCAN+rVV10": 2.76, "HSE06-D3(BJ)": 3.22}}, {"state": "InCH₃ on the surface", "formula": "Al₄₈InB₃CH₂₁N₄₈F₉", "forms_relaxed_by_dft": 3, "bonded_neighbours_Å": {"In127": "C128 2.14, Al10 2.66, Al7 3.32, Al6 3.33", "C128": "H129 1.09, H130 1.09, H131 1.09, In127 2.14"}, "bader_charges_e": {"In127": 0.42, "C128": -0.37}, "gap_eV": {"r²SCAN+rVV10": 3.16, "HSE06-D3(BJ)": 3.78}, "band_edges_from_the_vacuum_eV": {"r²SCAN+rVV10": {"highest_filled": -6.27, "lowest_empty": -3.11}, "HSE06-D3(BJ)": {"highest_filled": -6.6, "lowest_empty": -2.83}}, "dipole_e_Å": 0.2, "positions_Å": "Al6 3.58 3.14 16.10; Al7 0.93 4.67 16.10; Al10 3.57 6.19 16.08; In127 3.07 5.33 18.55; C128 2.75 4.81 20.60; H129 2.33 3.81 20.66; H130 3.70 4.84 21.13; H131 2.06 5.52 21.04"}]}, "run_times": ["relaxations with the learned potential PET-MAD and D3(BJ) (131 atoms): 116 s on 8 vCPUs (AMD EPYC).", "r²SCAN+rVV10 relaxation in our DFT code, with the learned potential PET-MAD choosing the steps, 4 runs (126 to 131 atoms): 153 to 673 s each on 16 vCPUs (Intel Xeon).", "r²SCAN+rVV10 single point in our DFT code, with a search for lower electronic states, 4 runs (126 to 131 atoms): 98 to 188 s each on 16 vCPUs (AMD EPYC, Intel Xeon, Intel Xeon 6975P-C).", "rev-vdW-DF2 single point in our DFT code, with a search for lower electronic states, 2 runs (126 to 131 atoms): 65 to 66 s each on 16 vCPUs (AMD EPYC).", "RPBE single point in our DFT code, with a search for lower electronic states, 2 runs (126 to 131 atoms): 64 to 130 s each on 16 vCPUs (AMD EPYC, Intel Xeon).", "HSE06-D3(BJ) single point in our DFT code, with a search for lower electronic states, 2 runs (126 to 131 atoms): 1,010 to 1,856 s each on 16 vCPUs (AMD EPYC 9755, Intel Xeon).", "ωB97M-V single point in our DFT code, with a search for lower electronic states, 2 runs (126 to 131 atoms): 1,345 to 3,197 s each on 16 vCPUs (AMD EPYC, Intel Xeon).", "r²SCAN+rVV10 relaxation of a molecule in our DFT code, with the learned potential PET-MAD choosing the steps (5 atoms): 23 s on 8 vCPUs (AMD EPYC).", "r²SCAN+rVV10 single point of a molecule in our DFT code, with a search for lower electronic states (5 atoms): 34 s on 8 vCPUs (AMD EPYC).", "rev-vdW-DF2 single point of a molecule in our DFT code, with a search for lower electronic states (5 atoms): 37 s on 8 vCPUs (Intel Xeon).", "RPBE single point of a molecule in our DFT code, with a search for lower electronic states (5 atoms): 22 s on 8 vCPUs (Intel Xeon).", "HSE06-D3(BJ) single point of a molecule in our DFT code, with a search for lower electronic states (5 atoms): 44 s on 8 vCPUs (Intel Xeon).", "ωB97M-V single point of a molecule in our DFT code, with a search for lower electronic states (5 atoms): 108 s on 8 vCPUs (Intel Xeon)."]}